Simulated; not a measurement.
{"material": "amorphous La₀.₉Ca₀.₁O₁.₂₄N₀.₁₄ on GaN", "family": "amorphous insulators on GaN and silicon carbide", "design": {"channel": "GaN", "host": "La", "guest": "Ca", "share": 0.1, "nitrogen": 0.1}, "what": "one periodic stack of amorphous La₀.₉Ca₀.₁O₁.₂₄N₀.₁₄ and GaN(0001), with two interfaces", "formula": "Ca4Ga120La36H18N126O58", "method": "Quenched from the melt with the learned potential PET-MAD, and partly relaxed in r²SCAN with the channel's inner planes held. The barriers use this stack's line-up, HSE06 edges for the channel, and dielectric-dependent PBE0 edges for the vibrating glass. The channel is two mirrored halves, whose backs are capped with hydrogen and face each other across a gap.", "check_against_measurements": {"summary": "Barriers for holes were compared with 18 photoemission values from three groups, mostly of simple oxides on GaN. A change of insulator within one group's values was 0.63 eV off, against 1.03 eV for predicting no change, but among the metal oxides alone it was hardly better than predicting no change. Barriers for electrons failed the same check (1.6 eV off, no better than no change), and oxynitrides, the interface's own dipole and the other properties are unchecked.", "properties": {"barrier for holes": {"bar": "missed, with an error in a change of 0.63 eV, where 0.5 was allowed and predicting no change gives 1.03", "least_change_taken_as_resolved": "0.65 eV"}}, "failed": {"barrier for electrons": "an error in a change of 1.63 eV, against a bar of 0.50 and 1.60 for predicting no change"}}, "known_limit": "Against 12 measured cases on GaN and SiC, ten of this method's conduction edges were within about 0.8 eV, as often high as low. MgO's was about 3 eV too low, and that of an oxide of Al and Ti 1.5 eV too high. So a change in the barrier for electrons between insulators was no better than predicting none.", "caveats": ["By our own rule, a cell is partly crystallised if its cations' strongest Bragg peak is over half a perfect crystal's. Glassy ones have 0.15 to 0.4 of it, and some lie between.", "The hybrid's gaps of these glasses can miss those of real films by about 2 eV either way. Silica's is 9.9 eV against a measured 8.9 (Afanas'ev and Stesmans, 2000), and MgO's barriers on GaN are 2.3 eV for holes and 0.1 for electrons, against a measured 1.2 and 2.8 (Supardan and colleagues, 2019)."], "against_photoemission": "This very pair wasn't compared. In the check's La₂O₃ on GaN, the barrier for holes is 0.97 eV below one group's measured value. Nitrogen moves the valence edge, and this design may miss by another amount.", "quench_ps": 13.8, "partly_crystallised": false, "strongest_bragg_peak_of_the_cations": 0.282, "barriers_ev": {"electrons": 1.399, "holes": -0.964}, "r2scan_gap_at_one_k_point_ev": 0.827, "largest_force_left_ev_angstrom": 0.215, "structure_from_learned_potential": {"lattice_angstrom": [[9.567, 5.524, 0.0], [-9.567, 5.524, 0.0], [0.0, 0.0, 48.474]], "sites_fractional": [["Ga", 0.0034, 0.4948, 0.5826], ["Ga", 0.1607, 0.824, 0.5805], ["Ga", 0.005, 0.9987, 0.581], ["Ga", 0.1688, 0.336, 0.571], ["Ga", 0.3402, 0.6707, 0.5801], ["Ga", 0.3345, 0.1646, 0.5697], ["Ga", 0.5051, 0.4976, 0.5809], ["Ga", 0.6716, 0.8299, 0.5773], ["Ga", 0.4945, 0.0047, 0.5793], ["Ga", 0.6705, 0.3306, 0.5701], ["Ga", 0.8337, 0.6618, 0.5799], ["Ga", 0.8297, 0.158, 0.58], ["N", 0.1672, 0.6605, 0.5667], ["N", 0.3257, 0.9937, 0.5646], ["N", 0.1686, 0.1681, 0.5648], ["N", 0.3392, 0.5013, 0.5662], ["N", 0.5044, 0.8397, 0.5662], ["N", 0.5025, 0.3312, 0.5639], ["N", 0.6666, 0.6598, 0.5653], ["N", 0.8401, 0.9992, 0.5656], ["N", 0.6665, 0.1622, 0.5645], ["N", 0.8393, 0.4969, 0.5658], ["N", 0.9989, 0.8299, 0.5661], ["N", 0.997, 0.3275, 0.566], ["Ga", 0.1667, 0.6657, 0.5262], ["Ga", 0.3322, 0.9959, 0.5241], ["Ga", 0.164, 0.1647, 0.5233], ["Ga", 0.3366, 0.5031, 0.5248], ["Ga", 0.5008, 0.834, 0.5257], ["Ga", 0.5007, 0.3355, 0.523], ["Ga", 0.6674, 0.6662, 0.5253], ["Ga", 0.8345, 0.9998, 0.5255], ["Ga", 0.6666, 0.1635, 0.524], ["Ga", 0.8373, 0.503, 0.5247], ["Ga", 0.0001, 0.833, 0.5259], ["Ga", 0.9969, 0.3331, 0.5249], ["N", 0.0, 0.5, 0.512], ["N", 0.1667, 0.8333, 0.512], ["N", 0.0, 0.0, 0.512], ["N", 0.1667, 0.3333, 0.512], ["N", 0.3333, 0.6667, 0.512], ["N", 0.3333, 0.1667, 0.512], ["N", 0.5, 0.5, 0.512], ["N", 0.6667, 0.8333, 0.512], ["N", 0.5, 0.0, 0.512], ["N", 0.6667, 0.3333, 0.512], ["N", 0.8333, 0.6667, 0.512], ["N", 0.8333, 0.1667, 0.512], ["Ga", 0.0, 0.5, 0.4717], ["Ga", 0.1667, 0.8333, 0.4717], ["Ga", 0.0, 0.0, 0.4717], ["Ga", 0.1667, 0.3333, 0.4717], ["Ga", 0.3333, 0.6667, 0.4717], ["Ga", 0.3333, 0.1667, 0.4717], ["Ga", 0.5, 0.5, 0.4717], ["Ga", 0.6667, 0.8333, 0.4717], ["Ga", 0.5, 0.0, 0.4717], ["Ga", 0.6667, 0.3333, 0.4717], ["Ga", 0.8333, 0.6667, 0.4717], ["Ga", 0.8333, 0.1667, 0.4717], ["N", 0.1667, 0.6667, 0.4584], ["N", 0.3333, 1.0, 0.4584], ["N", 0.1667, 0.1667, 0.4584], ["N", 0.3333, 0.5, 0.4584], ["N", 0.5, 0.8333, 0.4584], ["N", 0.5, 0.3333, 0.4584], ["N", 0.6667, 0.6667, 0.4584], ["N", 0.8333, 1.0, 0.4584], ["N", 0.6667, 0.1667, 0.4584], ["N", 0.8333, 0.5, 0.4584], ["N", 0.0, 0.8333, 0.4584], ["N", 1.0, 0.3333, 0.4584], ["Ga", 0.1667, 0.6667, 0.4181], ["Ga", 0.3333, 1.0, 0.4181], ["Ga", 0.1667, 0.1667, 0.4181], ["Ga", 0.3333, 0.5, 0.4181], ["Ga", 0.5, 0.8333, 0.4181], ["Ga", 0.5, 0.3333, 0.4181], ["Ga", 0.6667, 0.6667, 0.4181], ["Ga", 0.8333, 1.0, 0.4181], ["Ga", 0.6667, 0.1667, 0.4181], ["Ga", 0.8333, 0.5, 0.4181], ["Ga", 0.0, 0.8333, 0.4181], ["Ga", 1.0, 0.3333, 0.4181], ["N", 0.0, 0.5, 0.4049], ["N", 0.1667, 0.8333, 0.4049], ["N", 0.0, 0.0, 0.4049], ["N", 0.1667, 0.3333, 0.4049], ["N", 0.3333, 0.6667, 0.4049], ["N", 0.3333, 0.1667, 0.4049], ["N", 0.5, 0.5, 0.4049], ["N", 0.6667, 0.8333, 0.4049], ["N", 0.5, 0.0, 0.4049], ["N", 0.6667, 0.3333, 0.4049], ["N", 0.8333, 0.6667, 0.4049], ["N", 0.8333, 0.1667, 0.4049], ["Ga", 0.0, 0.5, 0.3645], ["Ga", 0.1667, 0.8333, 0.3645], ["Ga", 0.0, 0.0, 0.3645], ["Ga", 0.1667, 0.3333, 0.3645], ["Ga", 0.3333, 0.6667, 0.3645], ["Ga", 0.3333, 0.1667, 0.3645], ["Ga", 0.5, 0.5, 0.3645], ["Ga", 0.6667, 0.8333, 0.3645], ["Ga", 0.5, 0.0, 0.3645], ["Ga", 0.6667, 0.3333, 0.3645], ["Ga", 0.8333, 0.6667, 0.3645], ["Ga", 0.8333, 0.1667, 0.3645], ["N", 0.1667, 0.6667, 0.3513], ["N", 0.3333, 1.0, 0.3513], ["N", 0.1667, 0.1667, 0.3513], ["N", 0.3333, 0.5, 0.3513], ["N", 0.5, 0.8333, 0.3513], ["N", 0.5, 0.3333, 0.3513], ["N", 0.6667, 0.6667, 0.3513], ["N", 0.8333, 1.0, 0.3513], ["N", 0.6667, 0.1667, 0.3513], ["N", 0.8333, 0.5, 0.3513], ["N", 0.0, 0.8333, 0.3513], ["N", 1.0, 0.3333, 0.3513], ["H", 0.3333, 1.0, 0.3303], ["H", 0.1667, 0.1667, 0.3303], ["H", 0.3333, 0.5, 0.3303], ["H", 0.5, 0.8333, 0.3303], ["H", 0.6667, 0.6667, 0.3303], ["H", 0.6667, 0.1667, 0.3303], ["H", 0.8333, 0.5, 0.3303], ["H", 0.0, 0.8333, 0.3303], ["H", 1.0, 0.3333, 0.3303], ["Ga", 0.0002, 0.5155, 0.9999], ["Ga", 0.1791, 0.8411, 0.0122], ["Ga", 0.0013, 0.9847, 0.998], ["Ga", 0.144, 0.3155, 0.9982], ["Ga", 0.3326, 0.6717, 0.9983], ["Ga", 0.3347, 0.1651, 0.9997], ["Ga", 0.5001, 0.5014, 0.0062], ["Ga", 0.657, 0.8205, 0.0009], ["Ga", 0.5273, 0.0077, 0.9983], ["Ga", 0.6719, 0.3557, 0.9969], ["Ga", 0.8535, 0.6953, 0.9974], ["Ga", 0.8612, 0.1878, 0.9977], ["N", 0.1715, 0.6697, 0.0151], ["N", 0.3523, 0.0069, 0.0125], ["N", 0.1642, 0.1596, 0.0123], ["N", 0.3266, 0.4958, 0.0098], ["N", 0.4985, 0.8327, 0.0137], ["N", 0.4981, 0.3328, 0.0135], ["N", 0.6723, 0.6645, 0.0141], ["N", 0.8324, 0.9992, 0.0105], ["N", 0.6838, 0.1863, 0.0104], ["N", 0.8352, 0.5171, 0.012], ["N", 0.0119, 0.8383, 0.0181], ["N", 0.006, 0.3529, 0.0152], ["Ga", 0.1664, 0.6631, 0.0552], ["Ga", 0.3397, 0.0048, 0.0546], ["Ga", 0.1656, 0.1651, 0.0529], ["Ga", 0.3301, 0.4989, 0.0531], ["Ga", 0.4995, 0.8335, 0.0537], ["Ga", 0.5007, 0.3322, 0.0541], ["Ga", 0.6693, 0.6677, 0.0545], ["Ga", 0.8335, 0.0007, 0.0522], ["Ga", 0.6708, 0.171, 0.052], ["Ga", 0.8334, 0.5024, 0.0526], ["Ga", 0.9981, 0.8334, 0.0566], ["Ga", 0.9999, 0.3352, 0.0543], ["N", 0.0, 0.5, 0.0668], ["N", 0.1667, 0.8333, 0.0668], ["N", 0.0, 0.0, 0.0668], ["N", 0.1667, 0.3333, 0.0668], ["N", 0.3333, 0.6667, 0.0668], ["N", 0.3333, 0.1667, 0.0668], ["N", 0.5, 0.5, 0.0668], ["N", 0.6667, 0.8333, 0.0668], ["N", 0.5, 0.0, 0.0668], ["N", 0.6667, 0.3333, 0.0668], ["N", 0.8333, 0.6667, 0.0668], ["N", 0.8333, 0.1667, 0.0668], ["Ga", 0.0, 0.5, 0.1072], ["Ga", 0.1667, 0.8333, 0.1072], ["Ga", 0.0, 0.0, 0.1072], ["Ga", 0.1667, 0.3333, 0.1072], ["Ga", 0.3333, 0.6667, 0.1072], ["Ga", 0.3333, 0.1667, 0.1072], ["Ga", 0.5, 0.5, 0.1072], ["Ga", 0.6667, 0.8333, 0.1072], ["Ga", 0.5, 0.0, 0.1072], ["Ga", 0.6667, 0.3333, 0.1072], ["Ga", 0.8333, 0.6667, 0.1072], ["Ga", 0.8333, 0.1667, 0.1072], ["N", 0.1667, 0.6667, 0.1204], ["N", 0.3333, 1.0, 0.1204], ["N", 0.1667, 0.1667, 0.1204], ["N", 0.3333, 0.5, 0.1204], ["N", 0.5, 0.8333, 0.1204], ["N", 0.5, 0.3333, 0.1204], ["N", 0.6667, 0.6667, 0.1204], ["N", 0.8333, 1.0, 0.1204], ["N", 0.6667, 0.1667, 0.1204], ["N", 0.8333, 0.5, 0.1204], ["N", 0.0, 0.8333, 0.1204], ["N", 1.0, 0.3333, 0.1204], ["Ga", 0.1667, 0.6667, 0.1607], ["Ga", 0.3333, 1.0, 0.1607], ["Ga", 0.1667, 0.1667, 0.1607], ["Ga", 0.3333, 0.5, 0.1607], ["Ga", 0.5, 0.8333, 0.1607], ["Ga", 0.5, 0.3333, 0.1607], ["Ga", 0.6667, 0.6667, 0.1607], ["Ga", 0.8333, 1.0, 0.1607], ["Ga", 0.6667, 0.1667, 0.1607], ["Ga", 0.8333, 0.5, 0.1607], ["Ga", 0.0, 0.8333, 0.1607], ["Ga", 1.0, 0.3333, 0.1607], ["N", 0.0, 0.5, 0.1739], ["N", 0.1667, 0.8333, 0.1739], ["N", 0.0, 0.0, 0.1739], ["N", 0.1667, 0.3333, 0.1739], ["N", 0.3333, 0.6667, 0.1739], ["N", 0.3333, 0.1667, 0.1739], ["N", 0.5, 0.5, 0.1739], ["N", 0.6667, 0.8333, 0.1739], ["N", 0.5, 0.0, 0.1739], ["N", 0.6667, 0.3333, 0.1739], ["N", 0.8333, 0.6667, 0.1739], ["N", 0.8333, 0.1667, 0.1739], ["Ga", 0.0, 0.5, 0.2143], ["Ga", 0.1667, 0.8333, 0.2143], ["Ga", 0.0, 0.0, 0.2143], ["Ga", 0.1667, 0.3333, 0.2143], ["Ga", 0.3333, 0.6667, 0.2143], ["Ga", 0.3333, 0.1667, 0.2143], ["Ga", 0.5, 0.5, 0.2143], ["Ga", 0.6667, 0.8333, 0.2143], ["Ga", 0.5, 0.0, 0.2143], ["Ga", 0.6667, 0.3333, 0.2143], ["Ga", 0.8333, 0.6667, 0.2143], ["Ga", 0.8333, 0.1667, 0.2143], ["N", 0.1667, 0.6667, 0.2275], ["N", 0.3333, 1.0, 0.2275], ["N", 0.1667, 0.1667, 0.2275], ["N", 0.3333, 0.5, 0.2275], ["N", 0.5, 0.8333, 0.2275], ["N", 0.5, 0.3333, 0.2275], ["N", 0.6667, 0.6667, 0.2275], ["N", 0.8333, 1.0, 0.2275], ["N", 0.6667, 0.1667, 0.2275], ["N", 0.8333, 0.5, 0.2275], ["N", 0.0, 0.8333, 0.2275], ["N", 1.0, 0.3333, 0.2275], ["H", 0.3333, 1.0, 0.2486], ["H", 0.1667, 0.1667, 0.2486], ["H", 0.3333, 0.5, 0.2486], ["H", 0.5, 0.8333, 0.2486], ["H", 0.6667, 0.6667, 0.2486], ["H", 0.6667, 0.1667, 0.2486], ["H", 0.8333, 0.5, 0.2486], ["H", 0.0, 0.8333, 0.2486], ["H", 1.0, 0.3333, 0.2486], ["La", 0.9343, 0.7665, 0.7772], ["O", 0.0421, 0.2578, 0.8491], ["O", 0.0517, 0.5692, 0.7091], ["La", 0.3852, 0.5044, 0.7999], ["O", 0.3597, 0.7803, 0.733], ["O", 0.5058, 0.4517, 0.6164], ["O", 0.0083, 0.2343, 0.7221], ["O", 0.008, 0.565, 0.9629], ["O", 0.7788, 0.9952, 0.6726], ["O", 0.2059, 0.7658, 0.8481], ["La", 0.9312, 0.2777, 0.887], ["La", 0.6646, 0.6297, 0.7198], ["O", 0.2902, 0.8862, 0.6731], ["N", 0.5241, 0.7602, 0.8127], ["La", 0.6432, 0.3946, 0.7792], ["O", 0.1987, 0.5366, 0.8157], ["Ca", 0.295, 0.7692, 0.805], ["La", 0.6929, 0.4337, 0.6451], ["O", 0.3697, 0.6804, 0.6172], ["O", 0.7986, 0.1402, 0.6169], ["O", 0.9099, 0.781, 0.7287], ["O", 0.0112, 0.4681, 0.6197], ["La", 0.1712, 0.1966, 0.7586], ["O", 0.3535, 0.933, 0.9268], ["La", 0.4329, 0.5177, 0.6565], ["La", 0.2633, 0.0309, 0.6428], ["N", 0.6887, 0.605, 0.6705], ["O", 0.4502, 0.8248, 0.8816], ["O", 0.1827, 0.0444, 0.851], ["La", 0.4871, 0.8122, 0.9307], ["O", 0.2561, 0.4362, 0.7599], ["O", 0.1047, 0.4945, 0.8992], ["La", 0.9745, 0.0354, 0.8236], ["O", 0.073, 0.8121, 0.9008], ["O", 0.4459, 0.73, 0.6714], ["La", 0.3629, 0.986, 0.7515], ["O", 0.4452, 0.2626, 0.6625], ["O", 0.4821, 0.9941, 0.7901], ["La", 0.2412, 0.5254, 0.7175], ["O", 0.7928, 0.9167, 0.8566], ["Ca", 0.8205, 0.9816, 0.9541], ["O", 0.8322, 0.6349, 0.6168], ["La", 0.6552, 0.9258, 0.7798], ["O", 0.4985, 0.0951, 0.8501], ["La", 0.9231, 0.9126, 0.8927], ["La", 0.9649, 0.3548, 0.8105], ["La", 0.6278, 0.3296, 0.8666], ["O", 0.214, 0.0575, 0.7249], ["O", 0.4076, 0.2298, 0.8994], ["La", 0.4496, 0.2578, 0.7086], ["O", 0.2072, 0.2295, 0.8067], ["O", 0.8046, 0.1002, 0.8107], ["Ca", 0.1304, 0.4792, 0.9445], ["O", 0.3001, 0.6875, 0.9615], ["O", 0.691, 0.8726, 0.7311], ["La", 0.1072, 0.8095, 0.7056], ["O", 0.0433, 0.9262, 0.675], ["O", 0.5602, 0.1151, 0.7213], ["O", 0.9529, 0.9861, 0.776], ["O", 0.6735, 0.6126, 0.7739], ["La", 0.3143, 0.957, 0.8798], ["La", 0.126, 0.7955, 0.9453], ["La", 0.6552, 0.6681, 0.8434], ["O", 0.1867, 0.4498, 0.6666], ["La", 0.8468, 0.3627, 0.7209], ["O", 0.8614, 0.4094, 0.7737], ["O", 0.8126, 0.3344, 0.6729], ["O", 0.7313, 0.857, 0.9164], ["La", 0.5913, 0.9311, 0.6366], ["O", 0.0512, 0.0187, 0.6174], ["Ca", 0.6115, 0.9648, 0.8465], ["La", 0.5418, 0.9096, 0.7028], ["N", 0.7451, 0.6086, 0.884], ["O", 0.4082, 0.2225, 0.766], ["La", 0.5442, 0.1751, 0.9364], ["N", 0.9351, 0.8443, 0.9665], ["La", 0.3681, 0.1231, 0.8137], ["O", 0.703, 0.2139, 0.9008], ["O", 0.8742, 0.4072, 0.851], ["La", 0.2623, 0.2632, 0.9332], ["La", 0.8549, 0.8193, 0.6442], ["O", 0.0788, 0.1617, 0.9014], ["O", 0.8916, 0.7521, 0.8266], ["La", 0.9192, 0.0024, 0.7107], ["La", 0.6515, 0.6027, 0.9308], ["O", 0.6714, 0.4221, 0.7278], ["O", 0.6423, 0.3944, 0.9606], ["N", 0.0173, 0.233, 0.9657], ["La", 0.9528, 0.2731, 0.6514], ["O", 0.6203, 0.7633, 0.9649], ["O", 0.1722, 0.821, 0.6178], ["O", 0.5967, 0.0176, 0.9622], ["O", 0.479, 0.0384, 0.6158], ["La", 0.9659, 0.6509, 0.8611], ["La", 0.2576, 0.2722, 0.862], ["O", 0.1739, 0.8602, 0.7816], ["O", 0.4113, 0.5023, 0.9285], ["O", 0.4034, 0.5058, 0.8521], ["O", 0.3293, 0.1461, 0.962], ["La", 0.2814, 0.6133, 0.8644], ["La", 0.2025, 0.6609, 0.6469], ["O", 0.4205, 0.4626, 0.7069], ["O", 0.6863, 0.8243, 0.6146], ["N", 0.5286, 0.3587, 0.8249]]}, "structure_after_r2scan": {"lattice_angstrom": [[9.567, 5.524, 0.0], [-9.567, 5.524, 0.0], [0.0, 0.0, 48.474]], "sites_fractional": [["Ga", 0.9994, 0.4946, 0.5827], ["Ga", 0.1607, 0.8269, 0.5799], ["Ga", 0.9991, 0.9945, 0.5814], ["Ga", 0.1684, 0.3349, 0.5723], ["Ga", 0.3335, 0.6636, 0.5792], ["Ga", 0.3359, 0.1654, 0.5727], ["Ga", 0.4998, 0.497, 0.5809], ["Ga", 0.6641, 0.8307, 0.5787], ["Ga", 0.4933, 0.0039, 0.5796], ["Ga", 0.6691, 0.3284, 0.5718], ["Ga", 0.8288, 0.6589, 0.5804], ["Ga", 0.8313, 0.1599, 0.5796], ["N", 0.1633, 0.6606, 0.5663], ["N", 0.3257, 0.9952, 0.5644], ["N", 0.1673, 0.1654, 0.5658], ["N", 0.3367, 0.4979, 0.5645], ["N", 0.4972, 0.8362, 0.5661], ["N", 0.5025, 0.3313, 0.5644], ["N", 0.6629, 0.6619, 0.5658], ["N", 0.8357, 0.9969, 0.5657], ["N", 0.6664, 0.1615, 0.5643], ["N", 0.8362, 0.496, 0.5656], ["N", 0.995, 0.8273, 0.5661], ["N", 0.9983, 0.3292, 0.5659], ["Ga", 0.1661, 0.6657, 0.5264], ["Ga", 0.3322, 0.9971, 0.5245], ["Ga", 0.1646, 0.1646, 0.5244], ["Ga", 0.3356, 0.502, 0.5246], ["Ga", 0.4999, 0.8338, 0.526], ["Ga", 0.5006, 0.335, 0.5239], ["Ga", 0.6668, 0.6665, 0.526], ["Ga", 0.8338, 0.9992, 0.526], ["Ga", 0.6665, 0.164, 0.5245], ["Ga", 0.8364, 0.5024, 0.5252], ["Ga", 0.9993, 0.8325, 0.5263], ["Ga", 0.9977, 0.3335, 0.5253], ["N", 0.0, 0.5, 0.512], ["N", 0.1667, 0.8333, 0.512], ["N", 0.0, 0.0, 0.512], ["N", 0.1667, 0.3333, 0.512], ["N", 0.3333, 0.6667, 0.512], ["N", 0.3333, 0.1667, 0.512], ["N", 0.5, 0.5, 0.512], ["N", 0.6667, 0.8333, 0.512], ["N", 0.5, 0.0, 0.512], ["N", 0.6667, 0.3333, 0.512], ["N", 0.8333, 0.6667, 0.512], ["N", 0.8333, 0.1667, 0.512], ["Ga", 0.0, 0.5, 0.4717], ["Ga", 0.1667, 0.8333, 0.4717], ["Ga", 0.0, 0.0, 0.4717], ["Ga", 0.1667, 0.3333, 0.4717], ["Ga", 0.3333, 0.6667, 0.4717], ["Ga", 0.3333, 0.1667, 0.4717], ["Ga", 0.5, 0.5, 0.4717], ["Ga", 0.6667, 0.8333, 0.4717], ["Ga", 0.5, 0.0, 0.4717], ["Ga", 0.6667, 0.3333, 0.4717], ["Ga", 0.8333, 0.6667, 0.4717], ["Ga", 0.8333, 0.1667, 0.4717], ["N", 0.1667, 0.6667, 0.4584], ["N", 0.3333, 1.0, 0.4584], ["N", 0.1667, 0.1667, 0.4584], ["N", 0.3333, 0.5, 0.4584], ["N", 0.5, 0.8333, 0.4584], ["N", 0.5, 0.3333, 0.4584], ["N", 0.6667, 0.6667, 0.4584], ["N", 0.8333, 1.0, 0.4584], ["N", 0.6667, 0.1667, 0.4584], ["N", 0.8333, 0.5, 0.4584], ["N", 0.0, 0.8333, 0.4584], ["N", 1.0, 0.3333, 0.4584], ["Ga", 0.1667, 0.6667, 0.4181], ["Ga", 0.3333, 1.0, 0.4181], ["Ga", 0.1667, 0.1667, 0.4181], ["Ga", 0.3333, 0.5, 0.4181], ["Ga", 0.5, 0.8333, 0.4181], ["Ga", 0.5, 0.3333, 0.4181], ["Ga", 0.6667, 0.6667, 0.4181], ["Ga", 0.8333, 1.0, 0.4181], ["Ga", 0.6667, 0.1667, 0.4181], ["Ga", 0.8333, 0.5, 0.4181], ["Ga", 0.0, 0.8333, 0.4181], ["Ga", 1.0, 0.3333, 0.4181], ["N", 0.0, 0.5, 0.4049], ["N", 0.1667, 0.8333, 0.4049], ["N", 0.0, 0.0, 0.4049], ["N", 0.1667, 0.3333, 0.4049], ["N", 0.3333, 0.6667, 0.4049], ["N", 0.3333, 0.1667, 0.4049], ["N", 0.5, 0.5, 0.4049], ["N", 0.6667, 0.8333, 0.4049], ["N", 0.5, 0.0, 0.4049], ["N", 0.6667, 0.3333, 0.4049], ["N", 0.8333, 0.6667, 0.4049], ["N", 0.8333, 0.1667, 0.4049], ["Ga", 0.0, 0.5, 0.3645], ["Ga", 0.1667, 0.8333, 0.3645], ["Ga", 0.0, 0.0, 0.3645], ["Ga", 0.1667, 0.3333, 0.3645], ["Ga", 0.3333, 0.6667, 0.3645], ["Ga", 0.3333, 0.1667, 0.3645], ["Ga", 0.5, 0.5, 0.3645], ["Ga", 0.6667, 0.8333, 0.3645], ["Ga", 0.5, 0.0, 0.3645], ["Ga", 0.6667, 0.3333, 0.3645], ["Ga", 0.8333, 0.6667, 0.3645], ["Ga", 0.8333, 0.1667, 0.3645], ["N", 0.1667, 0.6667, 0.3513], ["N", 0.3333, 1.0, 0.3513], ["N", 0.1667, 0.1667, 0.3513], ["N", 0.3333, 0.5, 0.3513], ["N", 0.5, 0.8333, 0.3513], ["N", 0.5, 0.3333, 0.3513], ["N", 0.6667, 0.6667, 0.3513], ["N", 0.8333, 1.0, 0.3513], ["N", 0.6667, 0.1667, 0.3513], ["N", 0.8333, 0.5, 0.3513], ["N", 0.0, 0.8333, 0.3513], ["N", 1.0, 0.3333, 0.3513], ["H", 0.3333, 1.0, 0.3303], ["H", 0.1667, 0.1667, 0.3303], ["H", 0.3333, 0.5, 0.3303], ["H", 0.5, 0.8333, 0.3303], ["H", 0.6667, 0.6667, 0.3303], ["H", 0.6667, 0.1667, 0.3303], ["H", 0.8333, 0.5, 0.3303], ["H", 0.0, 0.8333, 0.3303], ["H", 1.0, 0.3333, 0.3303], ["Ga", 0.9974, 0.51, 0.9997], ["Ga", 0.1768, 0.8405, 0.0109], ["Ga", 0.998, 0.9862, 0.9979], ["Ga", 0.144, 0.3152, 0.999], ["Ga", 0.3326, 0.6726, 0.9977], ["Ga", 0.3312, 0.1671, 0.0006], ["Ga", 0.5005, 0.5006, 0.0046], ["Ga", 0.6553, 0.8239, 0.0004], ["Ga", 0.5202, 0.0094, 0.9985], ["Ga", 0.6701, 0.3543, 0.9965], ["Ga", 0.8495, 0.6947, 0.9976], ["Ga", 0.8613, 0.1832, 0.9973], ["N", 0.1694, 0.6691, 0.0145], ["N", 0.3483, 0.0078, 0.013], ["N", 0.1616, 0.1594, 0.0135], ["N", 0.3274, 0.4968, 0.01], ["N", 0.4964, 0.8349, 0.0137], ["N", 0.4976, 0.333, 0.014], ["N", 0.6698, 0.666, 0.0137], ["N", 0.8304, 0.9973, 0.0112], ["N", 0.6835, 0.1852, 0.0102], ["N", 0.8336, 0.5161, 0.0119], ["N", 0.011, 0.8388, 0.0178], ["N", 0.0039, 0.3503, 0.0155], ["Ga", 0.1662, 0.6634, 0.0545], ["Ga", 0.3389, 0.0042, 0.0543], ["Ga", 0.165, 0.1649, 0.0532], ["Ga", 0.3305, 0.499, 0.0526], ["Ga", 0.4992, 0.8337, 0.0533], ["Ga", 0.5006, 0.3327, 0.0539], ["Ga", 0.6687, 0.6675, 0.0539], ["Ga", 0.833, 0.0003, 0.0521], ["Ga", 0.6712, 0.1712, 0.0515], ["Ga", 0.8331, 0.5024, 0.0522], ["Ga", 0.9985, 0.8337, 0.0561], ["Ga", 0.9995, 0.3349, 0.0542], ["N", 0.0, 0.5, 0.0668], ["N", 0.1667, 0.8333, 0.0668], ["N", 0.0, 0.0, 0.0668], ["N", 0.1667, 0.3333, 0.0668], ["N", 0.3333, 0.6667, 0.0668], ["N", 0.3333, 0.1667, 0.0668], ["N", 0.5, 0.5, 0.0668], ["N", 0.6667, 0.8333, 0.0668], ["N", 0.5, 0.0, 0.0668], ["N", 0.6667, 0.3333, 0.0668], ["N", 0.8333, 0.6667, 0.0668], ["N", 0.8333, 0.1667, 0.0668], ["Ga", 0.0, 0.5, 0.1072], ["Ga", 0.1667, 0.8333, 0.1072], ["Ga", 0.0, 0.0, 0.1072], ["Ga", 0.1667, 0.3333, 0.1072], ["Ga", 0.3333, 0.6667, 0.1072], ["Ga", 0.3333, 0.1667, 0.1072], ["Ga", 0.5, 0.5, 0.1072], ["Ga", 0.6667, 0.8333, 0.1072], ["Ga", 0.5, 0.0, 0.1072], ["Ga", 0.6667, 0.3333, 0.1072], ["Ga", 0.8333, 0.6667, 0.1072], ["Ga", 0.8333, 0.1667, 0.1072], ["N", 0.1667, 0.6667, 0.1204], ["N", 0.3333, 1.0, 0.1204], ["N", 0.1667, 0.1667, 0.1204], ["N", 0.3333, 0.5, 0.1204], ["N", 0.5, 0.8333, 0.1204], ["N", 0.5, 0.3333, 0.1204], ["N", 0.6667, 0.6667, 0.1204], ["N", 0.8333, 1.0, 0.1204], ["N", 0.6667, 0.1667, 0.1204], ["N", 0.8333, 0.5, 0.1204], ["N", 0.0, 0.8333, 0.1204], ["N", 1.0, 0.3333, 0.1204], ["Ga", 0.1667, 0.6667, 0.1607], ["Ga", 0.3333, 1.0, 0.1607], ["Ga", 0.1667, 0.1667, 0.1607], ["Ga", 0.3333, 0.5, 0.1607], ["Ga", 0.5, 0.8333, 0.1607], ["Ga", 0.5, 0.3333, 0.1607], ["Ga", 0.6667, 0.6667, 0.1607], ["Ga", 0.8333, 1.0, 0.1607], ["Ga", 0.6667, 0.1667, 0.1607], ["Ga", 0.8333, 0.5, 0.1607], ["Ga", 0.0, 0.8333, 0.1607], ["Ga", 1.0, 0.3333, 0.1607], ["N", 0.0, 0.5, 0.1739], ["N", 0.1667, 0.8333, 0.1739], ["N", 0.0, 0.0, 0.1739], ["N", 0.1667, 0.3333, 0.1739], ["N", 0.3333, 0.6667, 0.1739], ["N", 0.3333, 0.1667, 0.1739], ["N", 0.5, 0.5, 0.1739], ["N", 0.6667, 0.8333, 0.1739], ["N", 0.5, 0.0, 0.1739], ["N", 0.6667, 0.3333, 0.1739], ["N", 0.8333, 0.6667, 0.1739], ["N", 0.8333, 0.1667, 0.1739], ["Ga", 0.0, 0.5, 0.2143], ["Ga", 0.1667, 0.8333, 0.2143], ["Ga", 0.0, 0.0, 0.2143], ["Ga", 0.1667, 0.3333, 0.2143], ["Ga", 0.3333, 0.6667, 0.2143], ["Ga", 0.3333, 0.1667, 0.2143], ["Ga", 0.5, 0.5, 0.2143], ["Ga", 0.6667, 0.8333, 0.2143], ["Ga", 0.5, 0.0, 0.2143], ["Ga", 0.6667, 0.3333, 0.2143], ["Ga", 0.8333, 0.6667, 0.2143], ["Ga", 0.8333, 0.1667, 0.2143], ["N", 0.1667, 0.6667, 0.2275], ["N", 0.3333, 1.0, 0.2275], ["N", 0.1667, 0.1667, 0.2275], ["N", 0.3333, 0.5, 0.2275], ["N", 0.5, 0.8333, 0.2275], ["N", 0.5, 0.3333, 0.2275], ["N", 0.6667, 0.6667, 0.2275], ["N", 0.8333, 1.0, 0.2275], ["N", 0.6667, 0.1667, 0.2275], ["N", 0.8333, 0.5, 0.2275], ["N", 0.0, 0.8333, 0.2275], ["N", 1.0, 0.3333, 0.2275], ["H", 0.3333, 1.0, 0.2486], ["H", 0.1667, 0.1667, 0.2486], ["H", 0.3333, 0.5, 0.2486], ["H", 0.5, 0.8333, 0.2486], ["H", 0.6667, 0.6667, 0.2486], ["H", 0.6667, 0.1667, 0.2486], ["H", 0.8333, 0.5, 0.2486], ["H", 0.0, 0.8333, 0.2486], ["H", 1.0, 0.3333, 0.2486], ["La", 0.8799, 0.7535, 0.7777], ["O", 0.9957, 0.2343, 0.8515], ["O", 0.9774, 0.5203, 0.7058], ["La", 0.3418, 0.494, 0.7993], ["O", 0.2692, 0.7504, 0.7304], ["O", 0.476, 0.4382, 0.6158], ["O", 0.9631, 0.2306, 0.7196], ["O", 0.9995, 0.5399, 0.9626], ["O", 0.798, 0.0089, 0.6695], ["O", 0.1591, 0.755, 0.8465], ["La", 0.8845, 0.2565, 0.8889], ["La", 0.6205, 0.619, 0.7204], ["O", 0.2483, 0.8619, 0.6759], ["N", 0.4763, 0.7477, 0.8112], ["La", 0.5912, 0.3749, 0.779], ["O", 0.1491, 0.5204, 0.8154], ["Ca", 0.2426, 0.7528, 0.8032], ["La", 0.6481, 0.4121, 0.6457], ["O", 0.3331, 0.6308, 0.6154], ["O", 0.8111, 0.1557, 0.6163], ["O", 0.8676, 0.7632, 0.7293], ["O", 0.9968, 0.4726, 0.6197], ["La", 0.1178, 0.1776, 0.7609], ["O", 0.3129, 0.9225, 0.9274], ["La", 0.4106, 0.5268, 0.655], ["La", 0.2158, 0.0155, 0.6477], ["N", 0.653, 0.5899, 0.6703], ["O", 0.4045, 0.8069, 0.8823], ["O", 0.1139, 0.0204, 0.8558], ["La", 0.4735, 0.8261, 0.93], ["O", 0.2013, 0.4124, 0.7612], ["O", 0.0719, 0.4708, 0.8998], ["La", 0.9193, 0.0183, 0.8241], ["O", 0.0262, 0.7796, 0.9003], ["O", 0.4445, 0.7558, 0.6652], ["La", 0.3016, 0.9771, 0.7499], ["O", 0.3978, 0.2467, 0.6625], ["O", 0.425, 0.9761, 0.7872], ["La", 0.1678, 0.4799, 0.7177], ["O", 0.7343, 0.8963, 0.8562], ["Ca", 0.8249, 0.9689, 0.9492], ["O", 0.8043, 0.6205, 0.6167], ["La", 0.6081, 0.918, 0.7786], ["O", 0.4434, 0.0717, 0.8486], ["La", 0.8847, 0.8894, 0.8884], ["La", 0.9163, 0.336, 0.8102], ["La", 0.5811, 0.307, 0.865], ["O", 0.1613, 0.0644, 0.7238], ["O", 0.3593, 0.2043, 0.8984], ["La", 0.3956, 0.255, 0.7088], ["O", 0.1546, 0.2056, 0.8089], ["O", 0.7534, 0.0865, 0.8111], ["Ca", 0.1426, 0.4752, 0.9429], ["O", 0.2972, 0.6862, 0.9612], ["O", 0.642, 0.8584, 0.7291], ["La", 0.0489, 0.7539, 0.7063], ["O", 0.005, 0.8958, 0.6756], ["O", 0.5112, 0.0958, 0.7217], ["O", 0.8954, 0.9714, 0.7756], ["O", 0.6213, 0.594, 0.774], ["La", 0.2666, 0.9408, 0.8802], ["La", 0.0885, 0.7638, 0.9438], ["La", 0.6034, 0.6523, 0.8432], ["O", 0.1661, 0.4557, 0.6675], ["La", 0.7713, 0.3131, 0.7208], ["O", 0.8023, 0.3737, 0.7733], ["O", 0.7419, 0.2819, 0.6709], ["O", 0.6921, 0.8194, 0.915], ["La", 0.6109, 0.9776, 0.6408], ["O", 0.0315, 0.0051, 0.6179], ["Ca", 0.5597, 0.9469, 0.846], ["La", 0.4629, 0.8749, 0.7045], ["N", 0.6892, 0.5706, 0.883], ["O", 0.3548, 0.206, 0.7667], ["La", 0.5094, 0.1708, 0.936], ["N", 0.9315, 0.8405, 0.967], ["La", 0.3132, 0.0971, 0.8135], ["O", 0.6509, 0.1834, 0.8992], ["O", 0.8288, 0.3891, 0.8506], ["La", 0.2053, 0.2212, 0.9332], ["La", 0.8206, 0.8039, 0.6446], ["O", 0.9848, 0.1074, 0.9093], ["O", 0.8419, 0.7387, 0.8276], ["La", 0.8894, 0.9891, 0.7106], ["La", 0.6027, 0.5777, 0.9277], ["O", 0.6174, 0.4033, 0.7283], ["O", 0.6302, 0.3939, 0.9612], ["N", 0.0146, 0.2199, 0.9678], ["La", 0.9353, 0.2832, 0.6548], ["O", 0.6128, 0.773, 0.9647], ["O", 0.1739, 0.8308, 0.6168], ["O", 0.5656, 0.0227, 0.9614], ["O", 0.4879, 0.0583, 0.6147], ["La", 0.9173, 0.63, 0.8599], ["La", 0.2211, 0.2615, 0.8601], ["O", 0.1198, 0.8473, 0.781], ["O", 0.3502, 0.4598, 0.9312], ["O", 0.3568, 0.4958, 0.8519], ["O", 0.3143, 0.1511, 0.9633], ["La", 0.2299, 0.599, 0.8636], ["La", 0.1932, 0.6656, 0.6444], ["O", 0.3798, 0.4646, 0.7067], ["O", 0.6633, 0.834, 0.6159], ["N", 0.4713, 0.3351, 0.8246]]}, "definitions": "The barrier for holes is the channel's valence edge less the insulator's, and that for electrons is the insulator's conduction edge less the channel's. By our own rule, the glass's valence edge passes over one filled level for every 20 anions, which in oxides usually puts it 0.2 to 0.7 eV under the highest, and with nitrogen can put it further. Its conduction edge passes over up to as many empty levels that are spread over fewer than ten atoms.", "run_times": ["r²SCAN and HSE06 on the channel's crystal (4 atoms): 11 s on 16 vCPUs (Intel Xeon).", "melt, quench and vibrations of the glass with PET-MAD, 6 runs (93 atoms): 1,504 to 1,628 s each on 4 vCPUs (AMD EPYC).", "r²SCAN relaxation of the glass in the DFT code, 6 runs (93 atoms): 312 to 1,517 s each on 16 vCPUs (Intel Xeon).", "levels of the glass in the DFT code, once with HSE06 and twice with dielectric-dependent PBE0, 6 runs (93 atoms): 301 to 491 s each on 16 vCPUs (AMD EPYC, Intel Xeon).", "melt and quench of the insulator on the channel with PET-MAD, 10 runs (272 atoms): 555 to 3,339 s each on 16 vCPUs (AMD EPYC, Intel Xeon).", "r²SCAN relaxation of the stack in the DFT code, 10 runs (362 atoms): 483 to 1,519 s each on 16 vCPUs (AMD EPYC, Intel Xeon)."]}